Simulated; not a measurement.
{"formula": "AgMnScBr6", "space_group": "P-31c", "property": "magnetic ground state among collinear orders", "method": {"name": "r²SCAN+U+rVV10 (U = 1.7 eV on Mn)", "program": "dft", "known_error": "On oxides and halides with a U in our tests, it told rightly whether a magnet has a net moment or is an antiferromagnet in 158 of 184, missed measured ordered moments by 0.3 μB on average, and gave an order to 10 of 11 that really have none. Its competing phases and elements may have used any of our builds. Put on one zero, their energies agreed within 0.13 meV per atom in nine of ten, but about one magnetic run in fifty ended in another state."}, "notes": ["The moments are spins alone, and a site's is that within a sphere whose radius is about 0.4 of its atom's shortest bond.", "In our tests on five chlorides and bromides, the gap in r²SCAN with a U was up to 1.5 eV too narrow."], "caution": "Some of these results are doubtful; see the notes after them.", "structure": {"cell": {"a": 6.733, "c": 12.505}, "sites": [["Ag", "2b", 0, 0, 0], ["Mn", "2c", "1/3", "2/3", 0.25], ["Sc", "2d", "2/3", "1/3", 0.25], ["Br", "12i", 0.0038, 0.3527, 0.6283]], "relaxed_in": "r²SCAN+U+rVV10 (U = 1.7 eV on Mn)", "starting_structure": "a calculated one from the Alexandria database"}, "values": {"magnetic_order": "antiferromagnetic", "kind_of_order_is_decided_in_this_method": true, "net_moment_μB_per_formula_unit": 0.0, "site_moments_μB": {"Mn": [4.54, -4.54]}, "list_of_orders": [{"order": "the ground state's order (spins opposed in 2/3 of the Mn–Mn pairs at 6.73 Å and 2/3 at 7.36 Å)", "energy_meV_per_magnetic_atom": -1.3}, {"order": "spins opposed in 2/3 of the Mn–Mn pairs at 6.73 Å and half at 7.36 Å", "energy_meV_per_magnetic_atom": -1.1}, {"order": "spins opposed in none of the Mn–Mn pairs at 6.73 Å and all at 7.36 Å", "energy_meV_per_magnetic_atom": -1.1}, {"order": "spins opposed in 2/3 of the Mn–Mn pairs at 6.73 Å and 1/3 at 7.36 Å", "energy_meV_per_magnetic_atom": -0.9}, {"order": "parallel spins", "energy_meV_per_magnetic_atom": 0}]}, "ground_state": {"method": "r²SCAN+U+rVV10", "program": "dft", "energy_above_hull_meV_per_atom": 21}, "notes_on_the_results": {"notes": ["By their coarse meshes of k-points, the list's energies can be several meV off.", "Spins are opposed in 2/3 of the Mn–Mn pairs at 6.73 Å and in 2/3 at 7.36 Å. The spins form alternating (110) layers, 3.4 Å apart. With its spins parallel, the net moment is 5.00 μB per formula unit, which counts the spin outside the spheres too.", "This is the lowest state found from six collinear starts. The list's distances and energies, per Mn, are from rougher runs with fewer k-points, on the structure relaxed from parallel spins. With the full k-points, and relaxed only where that promised a gain, this state lies 1.3 meV per Mn below parallel spins. Relaxing this order promised next to no gain, so its structure is the one to which the parallel start relaxed. The list leaves out further states, from −0.5 up."]}}